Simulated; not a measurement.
{"material": "amorphous Pr₀.₉Sc₀.₁O₁.₅ on GaN", "family": "amorphous insulators on GaN and silicon carbide", "design": {"channel": "GaN", "host": "Pr", "guest": "Sc", "share": 0.1, "nitrogen": 0}, "what": "one periodic stack of amorphous Pr₀.₉Sc₀.₁O₁.₅ and GaN(0001), with two interfaces", "formula": "Ga120Pr36Sc4H18N120O69", "method": "Quenched from the melt with the learned potential PET-MAD, and partly relaxed in r²SCAN (our DFT code) with the channel's inner planes held. The barriers use this stack's line-up, HSE06 edges for the channel, and dielectric-dependent PBE0 edges for the vibrating glass. The channel is two mirrored halves, whose backs are capped with hydrogen and face each other across a gap.", "check_against_measurements": {"summary": "Barriers for holes were compared with 18 photoemission values from three groups, mostly of simple oxides on GaN. A change of insulator within one group's values was 0.63 eV off, against 1.03 eV for predicting no change, but among the metal oxides alone it was hardly better than predicting no change. Barriers for electrons failed the same check (1.6 eV off, no better than no change), and oxynitrides, the interface's own dipole and the other properties are unchecked.", "properties": {"barrier for holes": {"bar": "missed, with an error in a change of 0.63 eV, where 0.5 was allowed and predicting no change gives 1.03", "least_change_taken_as_resolved": "0.65 eV"}}, "failed": {"barrier for electrons": "an error in a change of 1.63 eV, against a bar of 0.50 and 1.60 for predicting no change"}}, "known_limit": "Against 12 measured cases on GaN and SiC, ten of this method's conduction edges were within about 0.8 eV, as often high as low. MgO's was about 3 eV too low, and that of an oxide of Al and Ti 1.5 eV too high. So a change in the barrier for electrons between insulators was no better than predicting none. Where our DFT code holds a lanthanide's 4f shell in the core, it uses pslibrary's PAW files with an added f projector. That projector was set by agreement with VASP, so a repeat in VASP isn't wholly independent.", "caveats": ["The learned potential treated Pr as La. DFT has Pr with its 4f shell in the core, so the edges leave out any 4f levels.", "By our own rule, a cell is partly crystallised if its cations' strongest Bragg peak is over half a perfect crystal's. Glassy ones have 0.15 to 0.4 of it, and some lie between.", "The hybrid's gaps of these glasses can miss those of real films by about 2 eV either way. Silica's is 9.9 eV against a measured 8.9 (Afanas'ev and Stesmans, 2000), and MgO's barriers on GaN are 2.3 eV for holes and 0.1 for electrons, against a measured 1.2 and 2.8 (Supardan and colleagues, 2019)."], "quench_ps": 13.8, "partly_crystallised": false, "strongest_bragg_peak_of_the_cations": 0.352, "barriers_ev": {"electrons": 1.575, "holes": 0.232}, "r2scan_gap_at_one_k_point_ev": 1.937, "largest_force_left_ev_angstrom": 0.303, "structure_from_learned_potential": {"lattice_angstrom": [[9.567, 5.524, 0.0], [-9.567, 5.524, 0.0], [0.0, 0.0, 48.857]], "sites_fractional": [["Ga", 0.001, 0.5064, 0.575], ["Ga", 0.1782, 0.8383, 0.5757], ["Ga", 0.9995, 0.998, 0.5662], ["Ga", 0.1666, 0.3326, 0.5656], ["Ga", 0.3352, 0.6665, 0.5771], ["Ga", 0.3352, 0.1749, 0.5756], ["Ga", 0.5021, 0.4997, 0.5645], ["Ga", 0.6675, 0.8356, 0.5761], ["Ga", 0.5062, 0.0085, 0.5774], ["Ga", 0.6694, 0.3384, 0.575], ["Ga", 0.8395, 0.6693, 0.574], ["Ga", 0.8445, 0.1744, 0.5778], ["N", 0.1723, 0.6691, 0.5617], ["N", 0.3402, 0.0097, 0.5621], ["N", 0.1657, 0.1658, 0.5592], ["N", 0.3344, 0.5007, 0.5601], ["N", 0.5003, 0.8358, 0.5629], ["N", 0.5008, 0.3326, 0.5595], ["N", 0.6694, 0.6697, 0.561], ["N", 0.834, 0.0028, 0.5617], ["N", 0.6763, 0.1719, 0.563], ["N", 0.8351, 0.5028, 0.5605], ["N", 0.0073, 0.8351, 0.5608], ["N", 0.0031, 0.339, 0.5606], ["Ga", 0.1674, 0.6669, 0.5218], ["Ga", 0.3348, 0.0007, 0.5221], ["Ga", 0.1684, 0.1661, 0.5188], ["Ga", 0.3333, 0.5027, 0.519], ["Ga", 0.4994, 0.8343, 0.5224], ["Ga", 0.5004, 0.3303, 0.5197], ["Ga", 0.6701, 0.6702, 0.5202], ["Ga", 0.8309, 0.0009, 0.5208], ["Ga", 0.6674, 0.1666, 0.5224], ["Ga", 0.8332, 0.4996, 0.5211], ["Ga", 0.0016, 0.8312, 0.5202], ["Ga", 0.9968, 0.3338, 0.5204], ["N", 0.0, 0.5, 0.508], ["N", 0.1667, 0.8333, 0.508], ["N", 0.0, 0.0, 0.508], ["N", 0.1667, 0.3333, 0.508], ["N", 0.3333, 0.6667, 0.508], ["N", 0.3333, 0.1667, 0.508], ["N", 0.5, 0.5, 0.508], ["N", 0.6667, 0.8333, 0.508], ["N", 0.5, 0.0, 0.508], ["N", 0.6667, 0.3333, 0.508], ["N", 0.8333, 0.6667, 0.508], ["N", 0.8333, 0.1667, 0.508], ["Ga", 0.0, 0.5, 0.468], ["Ga", 0.1667, 0.8333, 0.468], ["Ga", 0.0, 0.0, 0.468], ["Ga", 0.1667, 0.3333, 0.468], ["Ga", 0.3333, 0.6667, 0.468], ["Ga", 0.3333, 0.1667, 0.468], ["Ga", 0.5, 0.5, 0.468], ["Ga", 0.6667, 0.8333, 0.468], ["Ga", 0.5, 0.0, 0.468], ["Ga", 0.6667, 0.3333, 0.468], ["Ga", 0.8333, 0.6667, 0.468], ["Ga", 0.8333, 0.1667, 0.468], ["N", 0.1667, 0.6667, 0.4549], ["N", 0.3333, 1.0, 0.4549], ["N", 0.1667, 0.1667, 0.4549], ["N", 0.3333, 0.5, 0.4549], ["N", 0.5, 0.8333, 0.4549], ["N", 0.5, 0.3333, 0.4549], ["N", 0.6667, 0.6667, 0.4549], ["N", 0.8333, 1.0, 0.4549], ["N", 0.6667, 0.1667, 0.4549], ["N", 0.8333, 0.5, 0.4549], ["N", 0.0, 0.8333, 0.4549], ["N", 1.0, 0.3333, 0.4549], ["Ga", 0.1667, 0.6667, 0.4148], ["Ga", 0.3333, 1.0, 0.4148], ["Ga", 0.1667, 0.1667, 0.4148], ["Ga", 0.3333, 0.5, 0.4148], ["Ga", 0.5, 0.8333, 0.4148], ["Ga", 0.5, 0.3333, 0.4148], ["Ga", 0.6667, 0.6667, 0.4148], ["Ga", 0.8333, 1.0, 0.4148], ["Ga", 0.6667, 0.1667, 0.4148], ["Ga", 0.8333, 0.5, 0.4148], ["Ga", 0.0, 0.8333, 0.4148], ["Ga", 1.0, 0.3333, 0.4148], ["N", 0.0, 0.5, 0.4017], ["N", 0.1667, 0.8333, 0.4017], ["N", 0.0, 0.0, 0.4017], ["N", 0.1667, 0.3333, 0.4017], ["N", 0.3333, 0.6667, 0.4017], ["N", 0.3333, 0.1667, 0.4017], ["N", 0.5, 0.5, 0.4017], ["N", 0.6667, 0.8333, 0.4017], ["N", 0.5, 0.0, 0.4017], ["N", 0.6667, 0.3333, 0.4017], ["N", 0.8333, 0.6667, 0.4017], ["N", 0.8333, 0.1667, 0.4017], ["Ga", 0.0, 0.5, 0.3616], ["Ga", 0.1667, 0.8333, 0.3616], ["Ga", 0.0, 0.0, 0.3616], ["Ga", 0.1667, 0.3333, 0.3616], ["Ga", 0.3333, 0.6667, 0.3616], ["Ga", 0.3333, 0.1667, 0.3616], ["Ga", 0.5, 0.5, 0.3616], ["Ga", 0.6667, 0.8333, 0.3616], ["Ga", 0.5, 0.0, 0.3616], ["Ga", 0.6667, 0.3333, 0.3616], ["Ga", 0.8333, 0.6667, 0.3616], ["Ga", 0.8333, 0.1667, 0.3616], ["N", 0.1667, 0.6667, 0.3485], ["N", 0.3333, 1.0, 0.3485], ["N", 0.1667, 0.1667, 0.3485], ["N", 0.3333, 0.5, 0.3485], ["N", 0.5, 0.8333, 0.3485], ["N", 0.5, 0.3333, 0.3485], ["N", 0.6667, 0.6667, 0.3485], ["N", 0.8333, 1.0, 0.3485], ["N", 0.6667, 0.1667, 0.3485], ["N", 0.8333, 0.5, 0.3485], ["N", 0.0, 0.8333, 0.3485], ["N", 1.0, 0.3333, 0.3485], ["H", 0.3333, 1.0, 0.3277], ["H", 0.1667, 0.1667, 0.3277], ["H", 0.3333, 0.5, 0.3277], ["H", 0.5, 0.8333, 0.3277], ["H", 0.6667, 0.6667, 0.3277], ["H", 0.6667, 0.1667, 0.3277], ["H", 0.8333, 0.5, 0.3277], ["H", 0.0, 0.8333, 0.3277], ["H", 1.0, 0.3333, 0.3277], ["Ga", 0.0076, 0.4899, 0.9993], ["Ga", 0.1666, 0.8302, 0.9983], ["Ga", 0.9967, 0.9966, 0.9984], ["Ga", 0.1734, 0.329, 0.9985], ["Ga", 0.3327, 0.6616, 0.0087], ["Ga", 0.3342, 0.1611, 0.9974], ["Ga", 0.5089, 0.5021, 0.9978], ["Ga", 0.666, 0.828, 0.9992], ["Ga", 0.4933, 0.9908, 0.0027], ["Ga", 0.6686, 0.333, 0.0094], ["Ga", 0.8392, 0.661, 0.9991], ["Ga", 0.8312, 0.1599, 0.0002], ["N", 0.1655, 0.6634, 0.0135], ["N", 0.3294, 0.9959, 0.0134], ["N", 0.1687, 0.1613, 0.012], ["N", 0.3388, 0.4964, 0.0127], ["N", 0.5008, 0.8284, 0.0148], ["N", 0.4988, 0.3311, 0.0127], ["N", 0.6729, 0.664, 0.0127], ["N", 0.8301, 0.9944, 0.0129], ["N", 0.6638, 0.1617, 0.0138], ["N", 0.8418, 0.4956, 0.0134], ["N", 0.0008, 0.8309, 0.0122], ["N", 0.0032, 0.3239, 0.0132], ["Ga", 0.1646, 0.6672, 0.054], ["Ga", 0.3315, 0.9998, 0.053], ["Ga", 0.1664, 0.1652, 0.0522], ["Ga", 0.3337, 0.4967, 0.0538], ["Ga", 0.5023, 0.8342, 0.0547], ["Ga", 0.4966, 0.3326, 0.0537], ["Ga", 0.6678, 0.6665, 0.0526], ["Ga", 0.8336, 0.9989, 0.0529], ["Ga", 0.667, 0.1643, 0.0545], ["Ga", 0.837, 0.5027, 0.0541], ["Ga", 0.0003, 0.834, 0.0524], ["Ga", 0.0008, 0.3319, 0.0529], ["N", 0.0, 0.5, 0.0663], ["N", 0.1667, 0.8333, 0.0663], ["N", 0.0, 0.0, 0.0663], ["N", 0.1667, 0.3333, 0.0663], ["N", 0.3333, 0.6667, 0.0663], ["N", 0.3333, 0.1667, 0.0663], ["N", 0.5, 0.5, 0.0663], ["N", 0.6667, 0.8333, 0.0663], ["N", 0.5, 0.0, 0.0663], ["N", 0.6667, 0.3333, 0.0663], ["N", 0.8333, 0.6667, 0.0663], ["N", 0.8333, 0.1667, 0.0663], ["Ga", 0.0, 0.5, 0.1063], ["Ga", 0.1667, 0.8333, 0.1063], ["Ga", 0.0, 0.0, 0.1063], ["Ga", 0.1667, 0.3333, 0.1063], ["Ga", 0.3333, 0.6667, 0.1063], ["Ga", 0.3333, 0.1667, 0.1063], ["Ga", 0.5, 0.5, 0.1063], ["Ga", 0.6667, 0.8333, 0.1063], ["Ga", 0.5, 0.0, 0.1063], ["Ga", 0.6667, 0.3333, 0.1063], ["Ga", 0.8333, 0.6667, 0.1063], ["Ga", 0.8333, 0.1667, 0.1063], ["N", 0.1667, 0.6667, 0.1194], ["N", 0.3333, 1.0, 0.1194], ["N", 0.1667, 0.1667, 0.1194], ["N", 0.3333, 0.5, 0.1194], ["N", 0.5, 0.8333, 0.1194], ["N", 0.5, 0.3333, 0.1194], ["N", 0.6667, 0.6667, 0.1194], ["N", 0.8333, 1.0, 0.1194], ["N", 0.6667, 0.1667, 0.1194], ["N", 0.8333, 0.5, 0.1194], ["N", 0.0, 0.8333, 0.1194], ["N", 1.0, 0.3333, 0.1194], ["Ga", 0.1667, 0.6667, 0.1595], ["Ga", 0.3333, 1.0, 0.1595], ["Ga", 0.1667, 0.1667, 0.1595], ["Ga", 0.3333, 0.5, 0.1595], ["Ga", 0.5, 0.8333, 0.1595], ["Ga", 0.5, 0.3333, 0.1595], ["Ga", 0.6667, 0.6667, 0.1595], ["Ga", 0.8333, 1.0, 0.1595], ["Ga", 0.6667, 0.1667, 0.1595], ["Ga", 0.8333, 0.5, 0.1595], ["Ga", 0.0, 0.8333, 0.1595], ["Ga", 1.0, 0.3333, 0.1595], ["N", 0.0, 0.5, 0.1726], ["N", 0.1667, 0.8333, 0.1726], ["N", 0.0, 0.0, 0.1726], ["N", 0.1667, 0.3333, 0.1726], ["N", 0.3333, 0.6667, 0.1726], ["N", 0.3333, 0.1667, 0.1726], ["N", 0.5, 0.5, 0.1726], ["N", 0.6667, 0.8333, 0.1726], ["N", 0.5, 0.0, 0.1726], ["N", 0.6667, 0.3333, 0.1726], ["N", 0.8333, 0.6667, 0.1726], ["N", 0.8333, 0.1667, 0.1726], ["Ga", 0.0, 0.5, 0.2126], ["Ga", 0.1667, 0.8333, 0.2126], ["Ga", 0.0, 0.0, 0.2126], ["Ga", 0.1667, 0.3333, 0.2126], ["Ga", 0.3333, 0.6667, 0.2126], ["Ga", 0.3333, 0.1667, 0.2126], ["Ga", 0.5, 0.5, 0.2126], ["Ga", 0.6667, 0.8333, 0.2126], ["Ga", 0.5, 0.0, 0.2126], ["Ga", 0.6667, 0.3333, 0.2126], ["Ga", 0.8333, 0.6667, 0.2126], ["Ga", 0.8333, 0.1667, 0.2126], ["N", 0.1667, 0.6667, 0.2257], ["N", 0.3333, 1.0, 0.2257], ["N", 0.1667, 0.1667, 0.2257], ["N", 0.3333, 0.5, 0.2257], ["N", 0.5, 0.8333, 0.2257], ["N", 0.5, 0.3333, 0.2257], ["N", 0.6667, 0.6667, 0.2257], ["N", 0.8333, 1.0, 0.2257], ["N", 0.6667, 0.1667, 0.2257], ["N", 0.8333, 0.5, 0.2257], ["N", 0.0, 0.8333, 0.2257], ["N", 1.0, 0.3333, 0.2257], ["H", 0.3333, 1.0, 0.2466], ["H", 0.1667, 0.1667, 0.2466], ["H", 0.3333, 0.5, 0.2466], ["H", 0.5, 0.8333, 0.2466], ["H", 0.6667, 0.6667, 0.2466], ["H", 0.6667, 0.1667, 0.2466], ["H", 0.8333, 0.5, 0.2466], ["H", 0.0, 0.8333, 0.2466], ["H", 1.0, 0.3333, 0.2466], ["Sc", 0.6922, 0.904, 0.695], ["O", 0.4951, 0.2169, 0.9069], ["O", 0.9647, 0.7153, 0.69], ["Pr", 0.9216, 0.0361, 0.6462], ["O", 0.1719, 0.8727, 0.7893], ["O", 0.0831, 0.5419, 0.6664], ["O", 0.5109, 0.145, 0.6676], ["O", 0.1536, 0.1169, 0.8137], ["O", 0.4546, 0.4767, 0.8272], ["O", 0.8409, 0.3569, 0.9199], ["Pr", 0.2845, 0.7433, 0.8033], ["Pr", 0.8886, 0.0018, 0.7432], ["O", 0.6691, 0.7294, 0.6664], ["O", 0.014, 0.8803, 0.7417], ["Pr", 0.1912, 0.2465, 0.8619], ["O", 0.49, 0.129, 0.7461], ["Pr", 0.6231, 0.6951, 0.8014], ["Pr", 0.6022, 0.375, 0.749], ["O", 0.1142, 0.2542, 0.6632], ["O", 0.4821, 0.806, 0.6897], ["O", 0.307, 0.2107, 0.6102], ["O", 0.6415, 0.3545, 0.6108], ["Pr", 0.4355, 0.6656, 0.732], ["O", 0.3735, 0.1789, 0.8498], ["Pr", 0.1304, 0.4272, 0.6352], ["Pr", 0.635, 0.5654, 0.6317], ["O", 0.6889, 0.7725, 0.7279], ["O", 0.5976, 0.514, 0.9002], ["O", 0.9485, 0.0942, 0.8655], ["Pr", 0.6098, 0.1802, 0.9445], ["O", 0.1945, 0.8421, 0.6125], ["O", 0.6811, 0.8291, 0.845], ["Pr", 0.2438, 0.0557, 0.7565], ["O", 0.8911, 0.7953, 0.8151], ["O", 0.0811, 0.3195, 0.8227], ["Pr", 0.9382, 0.6876, 0.7753], ["O", 0.6874, 0.0245, 0.7276], ["O", 0.562, 0.0074, 0.9116], ["Pr", 0.2539, 0.3608, 0.7899], ["O", 0.1906, 0.8774, 0.852], ["Pr", 0.7122, 0.3821, 0.8862], ["O", 0.3482, 0.6977, 0.8474], ["Pr", 0.9135, 0.388, 0.8252], ["O", 0.5312, 0.5046, 0.9608], ["Pr", 0.9158, 0.012, 0.82], ["Sc", 0.2553, 0.0109, 0.821], ["Pr", 0.3853, 0.3488, 0.9289], ["O", 0.8418, 0.5341, 0.7367], ["O", 0.0061, 0.5362, 0.8674], ["Pr", 0.7203, 0.9937, 0.879], ["O", 0.2724, 0.4658, 0.8871], ["O", 0.7156, 0.0276, 0.6613], ["Pr", 0.7214, 0.6979, 0.9345], ["O", 0.8109, 0.1674, 0.9631], ["O", 0.8506, 0.6322, 0.9623], ["Pr", 0.2321, 0.2997, 0.7059], ["O", 0.2199, 0.494, 0.7183], ["O", 0.2524, 0.0917, 0.7091], ["O", 0.9947, 0.5014, 0.6118], ["O", 0.2342, 0.861, 0.6803], ["O", 0.1631, 0.8177, 0.9608], ["Pr", 0.7374, 0.6223, 0.7013], ["Pr", 0.4391, 0.99, 0.7055], ["Pr", 0.5583, 0.334, 0.819], ["O", 0.3097, 0.7918, 0.7383], ["Sc", 0.2072, 0.604, 0.876], ["O", 0.7502, 0.9511, 0.7854], ["O", 0.7197, 0.282, 0.7923], ["O", 0.7354, 0.4937, 0.6607], ["O", 0.3562, 0.1632, 0.9598], ["O", 0.1725, 0.1748, 0.9077], ["Pr", 0.7054, 0.2508, 0.6442], ["O", 0.9034, 0.198, 0.6135], ["Pr", 0.0037, 0.2729, 0.9378], ["O", 0.763, 0.4924, 0.8432], ["Pr", 0.4254, 0.0322, 0.875], ["O", 0.5992, 0.7802, 0.9037], ["O", 0.6624, 0.1709, 0.8612], ["Pr", 0.309, 0.0479, 0.64], ["O", 0.4866, 0.9757, 0.9657], ["Pr", 0.4478, 0.8012, 0.9362], ["O", 0.5156, 0.0242, 0.6149], ["O", 0.8433, 0.6827, 0.6108], ["Pr", 0.1334, 0.982, 0.9339], ["Pr", 0.1113, 0.634, 0.7098], ["O", 0.6772, 0.8278, 0.6128], ["O", 0.2445, 0.7264, 0.9079], ["Pr", 0.9561, 0.7221, 0.8575], ["Pr", 0.5101, 0.8325, 0.6405], ["O", 0.1994, 0.331, 0.9612], ["O", 0.6293, 0.8027, 0.9627], ["O", 0.1308, 0.2018, 0.7519], ["O", 0.0504, 0.4807, 0.9633], ["Sc", 0.0761, 0.9224, 0.6939], ["O", 0.4805, 0.453, 0.7204], ["O", 0.6808, 0.5438, 0.784], ["O", 0.3436, 0.6249, 0.6133], ["O", 0.9449, 0.7644, 0.9057], ["Pr", 0.0144, 0.6174, 0.9332], ["Pr", 0.507, 0.614, 0.8681], ["O", 0.0462, 0.5818, 0.8011], ["O", 0.9844, 0.9993, 0.9606], ["O", 0.4338, 0.9998, 0.8108], ["O", 0.069, 0.9457, 0.6526], ["Pr", 0.609, 0.0613, 0.7755], ["Pr", 0.0113, 0.6876, 0.6429], ["O", 0.4056, 0.2772, 0.7811], ["O", 0.9189, 0.9858, 0.6955], ["O", 0.4022, 0.629, 0.7814]]}, "structure_after_r2scan": {"lattice_angstrom": [[9.567, 5.524, 0.0], [-9.567, 5.524, 0.0], [0.0, 0.0, 48.857]], "sites_fractional": [["Ga", 0.9981, 0.5063, 0.5752], ["Ga", 0.1727, 0.8369, 0.5755], ["Ga", 0.997, 0.9969, 0.5679], ["Ga", 0.1556, 0.3228, 0.5721], ["Ga", 0.3326, 0.6667, 0.5782], ["Ga", 0.3304, 0.1756, 0.5745], ["Ga", 0.496, 0.4957, 0.5661], ["Ga", 0.6642, 0.8364, 0.5762], ["Ga", 0.5012, 0.0078, 0.5773], ["Ga", 0.667, 0.3399, 0.5764], ["Ga", 0.8353, 0.6682, 0.5747], ["Ga", 0.8519, 0.1793, 0.5767], ["N", 0.1705, 0.6693, 0.562], ["N", 0.3359, 0.009, 0.5618], ["N", 0.16, 0.1641, 0.5589], ["N", 0.3266, 0.4954, 0.5622], ["N", 0.4966, 0.8351, 0.5629], ["N", 0.4998, 0.3319, 0.5593], ["N", 0.6639, 0.6677, 0.5614], ["N", 0.8316, 0.0021, 0.5616], ["N", 0.6763, 0.173, 0.5642], ["N", 0.8317, 0.503, 0.5608], ["N", 0.0023, 0.8334, 0.5607], ["N", 0.004, 0.3442, 0.5596], ["Ga", 0.1671, 0.6666, 0.5222], ["Ga", 0.3341, 0.0008, 0.5221], ["Ga", 0.1673, 0.1672, 0.5195], ["Ga", 0.3302, 0.5005, 0.5208], ["Ga", 0.4984, 0.8338, 0.5227], ["Ga", 0.5006, 0.3309, 0.52], ["Ga", 0.6688, 0.6691, 0.5209], ["Ga", 0.8313, 0.0007, 0.5211], ["Ga", 0.6681, 0.1674, 0.5231], ["Ga", 0.833, 0.4996, 0.5216], ["Ga", 0.0011, 0.8318, 0.5207], ["Ga", 0.9994, 0.3351, 0.5206], ["N", 0.0, 0.5, 0.508], ["N", 0.1667, 0.8333, 0.508], ["N", 0.0, 0.0, 0.508], ["N", 0.1667, 0.3333, 0.508], ["N", 0.3333, 0.6667, 0.508], ["N", 0.3333, 0.1667, 0.508], ["N", 0.5, 0.5, 0.508], ["N", 0.6667, 0.8333, 0.508], ["N", 0.5, 0.0, 0.508], ["N", 0.6667, 0.3333, 0.508], ["N", 0.8333, 0.6667, 0.508], ["N", 0.8333, 0.1667, 0.508], ["Ga", 0.0, 0.5, 0.468], ["Ga", 0.1667, 0.8333, 0.468], ["Ga", 0.0, 0.0, 0.468], ["Ga", 0.1667, 0.3333, 0.468], ["Ga", 0.3333, 0.6667, 0.468], ["Ga", 0.3333, 0.1667, 0.468], ["Ga", 0.5, 0.5, 0.468], ["Ga", 0.6667, 0.8333, 0.468], ["Ga", 0.5, 0.0, 0.468], ["Ga", 0.6667, 0.3333, 0.468], ["Ga", 0.8333, 0.6667, 0.468], ["Ga", 0.8333, 0.1667, 0.468], ["N", 0.1667, 0.6667, 0.4549], ["N", 0.3333, 1.0, 0.4549], ["N", 0.1667, 0.1667, 0.4549], ["N", 0.3333, 0.5, 0.4549], ["N", 0.5, 0.8333, 0.4549], ["N", 0.5, 0.3333, 0.4549], ["N", 0.6667, 0.6667, 0.4549], ["N", 0.8333, 1.0, 0.4549], ["N", 0.6667, 0.1667, 0.4549], ["N", 0.8333, 0.5, 0.4549], ["N", 0.0, 0.8333, 0.4549], ["N", 1.0, 0.3333, 0.4549], ["Ga", 0.1667, 0.6667, 0.4148], ["Ga", 0.3333, 1.0, 0.4148], ["Ga", 0.1667, 0.1667, 0.4148], ["Ga", 0.3333, 0.5, 0.4148], ["Ga", 0.5, 0.8333, 0.4148], ["Ga", 0.5, 0.3333, 0.4148], ["Ga", 0.6667, 0.6667, 0.4148], ["Ga", 0.8333, 1.0, 0.4148], ["Ga", 0.6667, 0.1667, 0.4148], ["Ga", 0.8333, 0.5, 0.4148], ["Ga", 0.0, 0.8333, 0.4148], ["Ga", 1.0, 0.3333, 0.4148], ["N", 0.0, 0.5, 0.4017], ["N", 0.1667, 0.8333, 0.4017], ["N", 0.0, 0.0, 0.4017], ["N", 0.1667, 0.3333, 0.4017], ["N", 0.3333, 0.6667, 0.4017], ["N", 0.3333, 0.1667, 0.4017], ["N", 0.5, 0.5, 0.4017], ["N", 0.6667, 0.8333, 0.4017], ["N", 0.5, 0.0, 0.4017], ["N", 0.6667, 0.3333, 0.4017], ["N", 0.8333, 0.6667, 0.4017], ["N", 0.8333, 0.1667, 0.4017], ["Ga", 0.0, 0.5, 0.3616], ["Ga", 0.1667, 0.8333, 0.3616], ["Ga", 0.0, 0.0, 0.3616], ["Ga", 0.1667, 0.3333, 0.3616], ["Ga", 0.3333, 0.6667, 0.3616], ["Ga", 0.3333, 0.1667, 0.3616], ["Ga", 0.5, 0.5, 0.3616], ["Ga", 0.6667, 0.8333, 0.3616], ["Ga", 0.5, 0.0, 0.3616], ["Ga", 0.6667, 0.3333, 0.3616], ["Ga", 0.8333, 0.6667, 0.3616], ["Ga", 0.8333, 0.1667, 0.3616], ["N", 0.1667, 0.6667, 0.3485], ["N", 0.3333, 1.0, 0.3485], ["N", 0.1667, 0.1667, 0.3485], ["N", 0.3333, 0.5, 0.3485], ["N", 0.5, 0.8333, 0.3485], ["N", 0.5, 0.3333, 0.3485], ["N", 0.6667, 0.6667, 0.3485], ["N", 0.8333, 1.0, 0.3485], ["N", 0.6667, 0.1667, 0.3485], ["N", 0.8333, 0.5, 0.3485], ["N", 0.0, 0.8333, 0.3485], ["N", 1.0, 0.3333, 0.3485], ["H", 0.3333, 1.0, 0.3277], ["H", 0.1667, 0.1667, 0.3277], ["H", 0.3333, 0.5, 0.3277], ["H", 0.5, 0.8333, 0.3277], ["H", 0.6667, 0.6667, 0.3277], ["H", 0.6667, 0.1667, 0.3277], ["H", 0.8333, 0.5, 0.3277], ["H", 0.0, 0.8333, 0.3277], ["H", 1.0, 0.3333, 0.3277], ["Ga", 0.0048, 0.491, 0.9995], ["Ga", 0.1652, 0.8324, 0.9973], ["Ga", 0.9931, 0.9949, 0.9983], ["Ga", 0.171, 0.3302, 0.998], ["Ga", 0.3325, 0.6633, 0.0074], ["Ga", 0.3322, 0.1623, 0.9965], ["Ga", 0.5077, 0.5034, 0.9969], ["Ga", 0.6622, 0.828, 0.9988], ["Ga", 0.4922, 0.9921, 0.0018], ["Ga", 0.6677, 0.3344, 0.0086], ["Ga", 0.8375, 0.6631, 0.9988], ["Ga", 0.8283, 0.1602, 0.9994], ["N", 0.1654, 0.6654, 0.0131], ["N", 0.3284, 0.9976, 0.013], ["N", 0.1664, 0.1617, 0.0117], ["N", 0.3377, 0.4978, 0.0126], ["N", 0.4992, 0.8303, 0.0148], ["N", 0.4977, 0.3319, 0.0125], ["N", 0.6708, 0.6648, 0.0127], ["N", 0.8272, 0.9946, 0.0128], ["N", 0.6622, 0.1628, 0.0138], ["N", 0.8398, 0.4972, 0.0136], ["N", 0.9998, 0.8315, 0.0125], ["N", 0.0009, 0.3242, 0.0131], ["Ga", 0.1649, 0.6677, 0.0534], ["Ga", 0.3312, 0.9999, 0.0524], ["Ga", 0.1662, 0.1652, 0.0517], ["Ga", 0.3337, 0.4973, 0.0532], ["Ga", 0.5019, 0.8342, 0.0543], ["Ga", 0.4963, 0.3327, 0.0531], ["Ga", 0.6675, 0.6666, 0.0522], ["Ga", 0.8332, 0.999, 0.0524], ["Ga", 0.6667, 0.1644, 0.054], ["Ga", 0.8367, 0.5027, 0.0538], ["Ga", 0.0003, 0.8341, 0.0521], ["Ga", 0.0005, 0.3316, 0.0526], ["N", 0.0, 0.5, 0.0663], ["N", 0.1667, 0.8333, 0.0663], ["N", 0.0, 0.0, 0.0663], ["N", 0.1667, 0.3333, 0.0663], ["N", 0.3333, 0.6667, 0.0663], ["N", 0.3333, 0.1667, 0.0663], ["N", 0.5, 0.5, 0.0663], ["N", 0.6667, 0.8333, 0.0663], ["N", 0.5, 0.0, 0.0663], ["N", 0.6667, 0.3333, 0.0663], ["N", 0.8333, 0.6667, 0.0663], ["N", 0.8333, 0.1667, 0.0663], ["Ga", 0.0, 0.5, 0.1063], ["Ga", 0.1667, 0.8333, 0.1063], ["Ga", 0.0, 0.0, 0.1063], ["Ga", 0.1667, 0.3333, 0.1063], ["Ga", 0.3333, 0.6667, 0.1063], ["Ga", 0.3333, 0.1667, 0.1063], ["Ga", 0.5, 0.5, 0.1063], ["Ga", 0.6667, 0.8333, 0.1063], ["Ga", 0.5, 0.0, 0.1063], ["Ga", 0.6667, 0.3333, 0.1063], ["Ga", 0.8333, 0.6667, 0.1063], ["Ga", 0.8333, 0.1667, 0.1063], ["N", 0.1667, 0.6667, 0.1194], ["N", 0.3333, 1.0, 0.1194], ["N", 0.1667, 0.1667, 0.1194], ["N", 0.3333, 0.5, 0.1194], ["N", 0.5, 0.8333, 0.1194], ["N", 0.5, 0.3333, 0.1194], ["N", 0.6667, 0.6667, 0.1194], ["N", 0.8333, 1.0, 0.1194], ["N", 0.6667, 0.1667, 0.1194], ["N", 0.8333, 0.5, 0.1194], ["N", 0.0, 0.8333, 0.1194], ["N", 1.0, 0.3333, 0.1194], ["Ga", 0.1667, 0.6667, 0.1595], ["Ga", 0.3333, 1.0, 0.1595], ["Ga", 0.1667, 0.1667, 0.1595], ["Ga", 0.3333, 0.5, 0.1595], ["Ga", 0.5, 0.8333, 0.1595], ["Ga", 0.5, 0.3333, 0.1595], ["Ga", 0.6667, 0.6667, 0.1595], ["Ga", 0.8333, 1.0, 0.1595], ["Ga", 0.6667, 0.1667, 0.1595], ["Ga", 0.8333, 0.5, 0.1595], ["Ga", 0.0, 0.8333, 0.1595], ["Ga", 1.0, 0.3333, 0.1595], ["N", 0.0, 0.5, 0.1726], ["N", 0.1667, 0.8333, 0.1726], ["N", 0.0, 0.0, 0.1726], ["N", 0.1667, 0.3333, 0.1726], ["N", 0.3333, 0.6667, 0.1726], ["N", 0.3333, 0.1667, 0.1726], ["N", 0.5, 0.5, 0.1726], ["N", 0.6667, 0.8333, 0.1726], ["N", 0.5, 0.0, 0.1726], ["N", 0.6667, 0.3333, 0.1726], ["N", 0.8333, 0.6667, 0.1726], ["N", 0.8333, 0.1667, 0.1726], ["Ga", 0.0, 0.5, 0.2126], ["Ga", 0.1667, 0.8333, 0.2126], ["Ga", 0.0, 0.0, 0.2126], ["Ga", 0.1667, 0.3333, 0.2126], ["Ga", 0.3333, 0.6667, 0.2126], ["Ga", 0.3333, 0.1667, 0.2126], ["Ga", 0.5, 0.5, 0.2126], ["Ga", 0.6667, 0.8333, 0.2126], ["Ga", 0.5, 0.0, 0.2126], ["Ga", 0.6667, 0.3333, 0.2126], ["Ga", 0.8333, 0.6667, 0.2126], ["Ga", 0.8333, 0.1667, 0.2126], ["N", 0.1667, 0.6667, 0.2257], ["N", 0.3333, 1.0, 0.2257], ["N", 0.1667, 0.1667, 0.2257], ["N", 0.3333, 0.5, 0.2257], ["N", 0.5, 0.8333, 0.2257], ["N", 0.5, 0.3333, 0.2257], ["N", 0.6667, 0.6667, 0.2257], ["N", 0.8333, 1.0, 0.2257], ["N", 0.6667, 0.1667, 0.2257], ["N", 0.8333, 0.5, 0.2257], ["N", 0.0, 0.8333, 0.2257], ["N", 1.0, 0.3333, 0.2257], ["H", 0.3333, 1.0, 0.2466], ["H", 0.1667, 0.1667, 0.2466], ["H", 0.3333, 0.5, 0.2466], ["H", 0.5, 0.8333, 0.2466], ["H", 0.6667, 0.6667, 0.2466], ["H", 0.6667, 0.1667, 0.2466], ["H", 0.8333, 0.5, 0.2466], ["H", 0.0, 0.8333, 0.2466], ["H", 1.0, 0.3333, 0.2466], ["Sc", 0.682, 0.948, 0.6981], ["O", 0.4875, 0.2326, 0.9061], ["O", 0.9512, 0.7363, 0.6919], ["Pr", 0.9301, 0.077, 0.6486], ["O", 0.1797, 0.8991, 0.7914], ["O", 0.0221, 0.5243, 0.668], ["O", 0.4915, 0.1669, 0.6677], ["O", 0.1465, 0.1442, 0.8142], ["O", 0.4628, 0.5198, 0.8244], ["O", 0.8269, 0.3637, 0.9221], ["Pr", 0.2779, 0.7659, 0.8114], ["Pr", 0.8876, 0.0377, 0.7441], ["O", 0.6329, 0.7344, 0.6667], ["O", 0.9812, 0.8994, 0.752], ["Pr", 0.1808, 0.2561, 0.862], ["O", 0.4715, 0.138, 0.7473], ["Pr", 0.6119, 0.7221, 0.7973], ["Pr", 0.6002, 0.3895, 0.7493], ["O", 0.1216, 0.2813, 0.6656], ["O", 0.4752, 0.848, 0.6905], ["O", 0.2978, 0.2211, 0.6081], ["O", 0.6375, 0.3678, 0.6116], ["Pr", 0.4029, 0.6996, 0.7317], ["O", 0.3782, 0.2179, 0.8487], ["Pr", 0.1282, 0.4543, 0.6378], ["Pr", 0.6278, 0.5938, 0.6315], ["O", 0.6584, 0.8009, 0.7293], ["O", 0.593, 0.5306, 0.9006], ["O", 0.9359, 0.1112, 0.8627], ["Pr", 0.5958, 0.1799, 0.9424], ["O", 0.1775, 0.8402, 0.6121], ["O", 0.6635, 0.8481, 0.8412], ["Pr", 0.2269, 0.0743, 0.7583], ["O", 0.8779, 0.7987, 0.8177], ["O", 0.1072, 0.3776, 0.8281], ["Pr", 0.9324, 0.7041, 0.7788], ["O", 0.6915, 0.0699, 0.7289], ["O", 0.5456, 0.0159, 0.9085], ["Pr", 0.2536, 0.3853, 0.7922], ["O", 0.1961, 0.917, 0.8527], ["Pr", 0.7088, 0.4017, 0.8878], ["O", 0.3485, 0.7301, 0.8553], ["Pr", 0.9037, 0.3978, 0.8301], ["O", 0.5287, 0.5034, 0.9602], ["Pr", 0.9063, 0.0127, 0.8195], ["Sc", 0.2603, 0.0468, 0.8209], ["Pr", 0.3777, 0.3557, 0.9272], ["O", 0.8415, 0.5461, 0.7378], ["O", 0.9966, 0.5407, 0.8737], ["Pr", 0.71, 0.0075, 0.8757], ["O", 0.2876, 0.4704, 0.8866], ["O", 0.7172, 0.0626, 0.6611], ["Pr", 0.7186, 0.7051, 0.9342], ["O", 0.8026, 0.1656, 0.9628], ["O", 0.8445, 0.6366, 0.9624], ["Pr", 0.2409, 0.3249, 0.7081], ["O", 0.205, 0.5081, 0.7178], ["O", 0.2295, 0.096, 0.7107], ["O", 0.9823, 0.5024, 0.612], ["O", 0.2182, 0.8868, 0.6738], ["O", 0.1556, 0.8251, 0.9601], ["Pr", 0.7191, 0.6599, 0.7027], ["Pr", 0.4036, 0.0085, 0.7051], ["Pr", 0.5654, 0.3746, 0.8188], ["O", 0.2584, 0.7966, 0.733], ["Sc", 0.1994, 0.5915, 0.8787], ["O", 0.7507, 0.9865, 0.7852], ["O", 0.7204, 0.3091, 0.7938], ["O", 0.7219, 0.517, 0.6629], ["O", 0.3524, 0.1662, 0.959], ["O", 0.1505, 0.1846, 0.909], ["Pr", 0.7016, 0.3007, 0.6504], ["O", 0.9674, 0.2185, 0.6079], ["Pr", 0.9958, 0.2822, 0.9375], ["O", 0.7635, 0.5115, 0.8455], ["Pr", 0.4347, 0.0622, 0.8704], ["O", 0.618, 0.806, 0.9028], ["O", 0.6776, 0.207, 0.8599], ["Pr", 0.3015, 0.0522, 0.6369], ["O", 0.481, 0.9749, 0.9652], ["Pr", 0.4535, 0.8127, 0.9335], ["O", 0.4921, 0.0191, 0.6143], ["O", 0.8383, 0.6931, 0.611], ["Pr", 0.1214, 0.9863, 0.9327], ["Pr", 0.0533, 0.6112, 0.7126], ["O", 0.6699, 0.8325, 0.6129], ["O", 0.2301, 0.6803, 0.9143], ["Pr", 0.9653, 0.7317, 0.8569], ["Pr", 0.5147, 0.8557, 0.6421], ["O", 0.1947, 0.3376, 0.9611], ["O", 0.6127, 0.7937, 0.9632], ["O", 0.1282, 0.2309, 0.7526], ["O", 0.0386, 0.4808, 0.9637], ["Sc", 0.0668, 0.9399, 0.69], ["O", 0.4846, 0.4651, 0.72], ["O", 0.6746, 0.5646, 0.7828], ["O", 0.3393, 0.6358, 0.6154], ["O", 0.9473, 0.775, 0.9061], ["Pr", 0.0076, 0.6198, 0.9326], ["Pr", 0.5118, 0.6348, 0.8674], ["O", 0.0346, 0.6201, 0.8125], ["O", 0.968, 0.987, 0.961], ["O", 0.4387, 0.0191, 0.8164], ["O", 0.0506, 0.9602, 0.6495], ["Pr", 0.6036, 0.0886, 0.7778], ["Pr", 0.9991, 0.7022, 0.6441], ["O", 0.3964, 0.2882, 0.7828], ["O", 0.9003, 0.9914, 0.6961], ["O", 0.3854, 0.6662, 0.7816]]}, "definitions": "The barrier for holes is the channel's valence edge less the insulator's, and that for electrons is the insulator's conduction edge less the channel's. By our own rule, the glass's valence edge passes over one filled level for every 20 anions, which in oxides usually puts it 0.2 to 0.7 eV under the highest, and with nitrogen can put it further. Its conduction edge passes over up to as many empty levels that are spread over fewer than ten atoms.", "run_times": ["r²SCAN and HSE06 on the channel's crystal in our DFT code (4 atoms): 11 s on 16 vCPUs (Intel Xeon).", "melt, quench and vibrations of the glass with PET-MAD, 6 runs (95 atoms): 1,530 to 3,794 s each on 4 vCPUs (AMD EPYC).", "r²SCAN relaxation of the glass in our DFT code, 6 runs (95 atoms): 206 to 412 s each on 16 vCPUs (AMD EPYC).", "levels of the glass in our DFT code, once with HSE06 and twice with dielectric-dependent PBE0, 6 runs (95 atoms): 290 to 715 s each on 16 vCPUs (AMD EPYC, Intel Xeon).", "melt and quench of the insulator on the channel with PET-MAD, 10 runs (277 atoms): 721 to 3,593 s each on 16 vCPUs (AMD EPYC, Intel Xeon).", "r²SCAN relaxation of the stack in our DFT code, 10 runs (367 atoms): 725 to 1,431 s each on 16 vCPUs (Intel Xeon)."]}